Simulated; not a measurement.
{"formula": "Bi3SbAs4", "space_group": "Pm-3m", "property": "electric field gradients and quadrupole couplings", "method": {"name": "r²SCAN+rVV10", "program": "dft", "known_error": "In our tests on 74 crystals, 83 quadrupole couplings of various elements lay typically 10% from the measured ones, and within 25% four times in five, though small ones can be far off."}, "notes": ["Spin–orbit coupling is left out, which can move the gradients at and beside Bi and Sb. In our tests it moved some heavy elements' by next to nothing, and Bi's in Bi₂Se₃ by over half."], "caution": "Some of these results are doubtful; see the notes after them.", "structure": {"cell": {"a": 5.92}, "sites": [["Bi", "3c", 0, 0.5, 0.5], ["Sb", "1a", 0, 0, 0], ["As", "1b", 0.5, 0.5, 0.5], ["As", "3d", 0.5, 0, 0]], "relaxed_in": "r²SCAN+rVV10", "starting_structure": "a calculated one from the Alexandria database"}, "values": {"sites": null}, "ground_state": {"method": "r²SCAN+rVV10", "program": "dft", "energy_above_hull_meV_per_atom": 65, "magnetic_order": "none"}, "notes_on_the_results": {"notes": ["The gradients are for atoms at rest. Vzz is the tensor's principal value of largest size, in 10²¹ V/m², and η its asymmetry. C_Q is the size of eQVzz/h, for ²⁰⁹Bi, which has spin 9/2 and Q = −422 mb (arXiv:2503.19488). A site's number counts its element's sites in the structure's order. None is given as a value, since a gradient at Bi didn't settle.", "The gradient at Bi didn't settle, since its Vzz of about +0.77 changes by 0.78 on a coarser mesh of k-points.", "Vzz at other sites: Sb 0 by symmetry, As1 0 by symmetry, As2 +4.06.", "At another element's site that isn't called unsure, a coarser mesh of k-points may change the gradient by up to a quarter, or by 0.04 × 10²¹ V/m² where it is small."]}, "run_times": {"this_property": ["r²SCAN+rVV10 single point with electric field gradients (8 atoms, 2,048 k-points, 800 eV cutoff): 22 s on 16 vCPUs (AMD EPYC).", "r²SCAN+rVV10 single point with electric field gradients (8 atoms, 11×11×11 k-mesh, 800 eV cutoff): 53 s on 4 vCPUs (AMD EPYC).", "Together these used 9.4 vCPU-minutes."]}}